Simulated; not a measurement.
{"formula": "FrK(ClO4)2", "space_group": "R-3m", "property": "electric field gradients and quadrupole couplings", "method": {"name": "r²SCAN", "program": "dft", "known_error": "In our tests on 74 crystals, 83 quadrupole couplings of various elements lay typically 10% from the measured ones, and within 25% four times in five, though small ones can be far off."}, "notes": ["The gradients are for atoms at rest. Vzz is the tensor's principal value of largest size. A coupling is the size of eQVzz/h, for the isotope's tabulated quadrupole moment Q (Stone, IAEA, INDC(NDS)-0833, 2021). A site's number counts its element's sites in the structure's order.", "We haven't compared a gradient at Fr with measurement, so the known error doesn't cover it.", "The values leave out spin–orbit coupling.", "The remaining notes are on the crystal's structure and ground state.", "Nearly all the compounds of Fr from which the hull is built are copies of like elements' compounds, so a missing competing phase is likelier than usual.", "The gap in r²SCAN is typically 20 to 30% too narrow, by our tests."], "values": {"sites": {"Fr": {"Vzz_1e21_V_per_m2": 4.98, "asymmetry": 0.0}, "K": {"Vzz_1e21_V_per_m2": -1.41, "asymmetry": 0.0, "isotope": "39K", "quadrupole_coupling_size_MHz": 2.05, "highest_NQR_line_MHz": 1.02}, "Cl": {"Vzz_1e21_V_per_m2": -0.131, "asymmetry": 0.0, "Vzz_axis": "along c (towards a neighbouring O)", "isotope": "35Cl", "quadrupole_coupling_size_MHz": 0.26, "highest_NQR_line_MHz": 0.13}, "O1": {"Vzz_1e21_V_per_m2": 19.6, "asymmetry": 0.0, "isotope": "17O", "quadrupole_coupling_size_MHz": 12.1, "highest_NQR_line_MHz": 3.63}, "O2": {"Vzz_1e21_V_per_m2": 19.7, "asymmetry": 0.0, "isotope": "17O", "quadrupole_coupling_size_MHz": 12.2, "highest_NQR_line_MHz": 3.65}}}, "structure": {"cell": {"a": 5.797, "c": 21.931}, "sites": [["Fr", "3a", 0, 0, 0], ["K", "3b", 0, 0, 0.5], ["Cl", "6c", 0, 0, 0.2322], ["O", "6c", 0, 0, 0.1662], ["O", "18h", 0.136, 0.864, 0.2547]], "relaxed_in": "r²SCAN", "starting_structure": "a guess, made by putting other elements into another crystal's structure, with its cell estimated from like compounds, by learned potentials and a fit to DFT's volumes"}, "ground_state": {"method": "r²SCAN", "program": "dft", "energy_above_hull_meV_per_atom": 22, "magnetic_order": "none"}, "notes_on_the_results": {"notes": ["By Löwdin's projections, Cl's p orbital along the axis of Vzz holds 1.00 electrons, and the two across it 1.01 each on average. These counts move charge from anions to cations, so they compare only between sites with like neighbours, and to about 0.03 electron. In our tests an imbalance of under 0.2 electron followed the gradient poorly."]}, "run_times": {"this_property": ["r²SCAN single point with electric field gradients (12 atoms, 196 k-points): 13 s on 4 vCPUs (Intel Xeon).", "r²SCAN single point (12 atoms, 196 k-points): 12 s on 4 vCPUs (AMD EPYC).", "Together these used 1.7 vCPU-minutes."]}}